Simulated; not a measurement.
{"formula": "Ru6Ga5Sb", "space_group": "Immm", "property": "plasma frequency and Fermi velocity", "method": {"name": "r²SCAN", "program": "The DFT code and BoltzTraP2 26.3.1", "known_error": "In our tests on 28 metals, its plasma frequencies missed the measured ones by 13% in the median and were mostly too high, most of all in the magnets Fe and FeSn, at 1.7 and 2.6 times the measured."}, "notes": ["BoltzTraP2 interpolated the bands from 9786 irreducible k-points. The sums over the Fermi surface are at 300 K, without spin–orbit coupling. The plasma frequency is Drude's, unscreened. All electrons are taken to have one mean free path λ, which isn't calculated. Correlations that make electrons heavier are left out."], "values": {"plasma_frequency_eV": 5.97, "rms_fermi_velocity_1e5_m_per_s": 5.1, "resistivity_times_mean_free_path_1e-16_ohm_m2": 8.79, "lowest_plasma_frequency_eV": 5.68, "highest_plasma_frequency_eV": 6.21, "resistivity_times_mean_free_path_along_best_axis_1e-16_ohm_m2": 8.44, "resistivity_times_mean_free_path_along_worst_axis_1e-16_ohm_m2": 9.27}, "structure": {"cell": {"a": 4.291, "b": 6.069, "c": 12.883}, "sites": [["Ru", "4g", 0, 0.2464, 0], ["Ru", "8l", 0, 0.2511, 0.3327], ["Ga", "2b", 0, 0.5, 0.5], ["Ga", "4i", 0, 0, 0.167], ["Ga", "4j", 0.5, 0, 0.3291], ["Sb", "2c", 0.5, 0.5, 0]], "relaxed_in": "r²SCAN", "starting_structure": "a calculated one from the Alexandria database"}, "ground_state": {"method": "r²SCAN", "program": "dft", "energy_above_hull_meV_per_atom": 25, "magnetic_order": "none"}, "notes_on_the_results": {"notes": ["The plasma frequency is 6.21 eV along a, 6.01 along b and 5.68 along c, with a root mean square of 5.97. On their own k-mesh, these sums have 0.73 states per eV and atom at the Fermi level.", "The resistivity times λ is 8.44 × 10⁻¹⁶ Ω m² along a, 8.72 along b and 9.27 along c, with a harmonic mean of 8.79."]}, "run_times": {"this_property": ["r²SCAN single point with band energies, 20 runs (12 atoms, 243 k-points): from 11 s (bands at 93 k-points) to 38 s (bands at 1,223 k-points) on 16 vCPUs (AMD EPYC), summing to 9.5 min.", "BoltzTraP2, band interpolation and Boltzmann transport, 4 runs (12 atoms, 9 bands): from 10 s (93 irreducible k-points) to 21 s (1,331 irreducible k-points) on 4 vCPUs (AMD EPYC), summing to 54 s.", "BoltzTraP2, band interpolation and Boltzmann transport, 2 runs (12 atoms, 9 bands): 56 s (4,063 irreducible k-points) and 4.8 min (9,786 irreducible k-points) on 32 vCPUs (Intel Xeon).", "Together these used 5.7 vCPU-hours."]}}